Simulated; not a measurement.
{"property": "hyperfine couplings of a paramagnetic defect, as ESR and ENDOR would see them", "host": "hexagonal La₂O₃", "formula": "La2O3", "defect": "Al on a site of La next to N on a site of O", "symbol": "Al_La–N_O", "charge": 2, "spin_S": "1/2", "lies_on": "site 2 of O's 2 kinds (4 La at a mean 2.39 Å in the crystal)", "method": "Every coupling is calculated by DFT, and not measured, in the plane-wave PAW program VASP 6.6.1 (a patched build), with the tensors as in Szász, Hornos, Marsman and Gali (Phys. Rev. B 88, 075202). Each is under its method's name: the screened hybrid HSE06; DD-PBE0, an unscreened hybrid with a share of 1/ε∞ = 0.225 of exact exchange (with ε∞ from r²SCAN in our DFT code); the meta-GGA r²SCAN; or the GGA PBEsol. With less exact exchange a trapped carrier tends to spread further. The cell has 120 sites, on r²SCAN's lattice from our DFT code, with the Γ point alone, a cutoff of 400 eV and the PAW files Al_GW, La_GW, N and O. The starting structure and the spin came from an earlier search over sites, shapes and spins, in r²SCAN and HSE06 in our DFT code. HSE06 relaxed it at that spin, aiming at forces under 0.05 eV/Å. Each method was then made self-consistent at that one structure and spin, from HSE06's orbitals. The contact term includes VASP's perturbative term for the core's polarisation at N and O, which VASP finds with a GGA's potential in every method. It leaves out the frozen core's polarisation at Al and La. No quadrupole coupling is given for La, as the field gradient there depends too much on the PAW file or on spin–orbit coupling. The calculation is scalar-relativistic, with no spin–orbit coupling, and so has no g shift and no orbital term. It has no vibrations either. Nuclear spins, moments and abundances are from EasySpin's table, after Stone (IAEA INDC(NDS)-0658 and 0650).", "lab_check": "For nuclei other than transition-metal guests' own, the method passed its check against 73 measured couplings of 45 centres: HSE06's median error in a coupling's size was 7%, with 65 within 30%. DD-PBE0's was 7%, r²SCAN's 10% and PBEsol's 19%. HSE06's median error in 16 measured quadrupole couplings' sizes was 8%, and 58 of 71 centres had the point group of their source's model. Signs weren't checked, and many of the measured values were read from abstracts or from others' tables. Another 8 measured centres have no finished calculation.", "known_error": "In tests in HSE06 on a few centres, the largest coupling of the atom with the most spin changed by up to 7% in a cell twice as large (5 centres, in SiC, AlN, Si₃N₄ and HfO₂), by up to 3% with a higher cutoff and finer grids (9 centres), and by under 1% when relaxed further (10). In the first two of those tests, weaker couplings changed by up to 11% and 6%. All of those were at the Γ point. For five more centres in smaller cells of InGaZnO₄, In₂O₃ and ZnO, three of them at a mean-value point, the higher cutoff and finer grids changed none by over 4%. In narrower gaps the spin reaches further, and the errors are larger: for Se⁺ in Si, in PBEsol, 512 sites on a mesh changed the nearest Si's coupling by about 20%, and a weaker one by over a factor of two. Each PAW file was tested on a few small radicals or free ions, against all-electron X2C in PySCF in the same functional, with the coupling's operator by our own code. Each isotope below has VASP's error in a for the worst test with s-like spin, and for the worst with pure p or d spin, whose a comes from polarisation alone, where there was such a test. Those errors are percentages of the all-electron HSE06 value, and a positive one lies on the side away from zero. With p or d spin, much of r²SCAN's and PBEsol's difference from HSE06 in a is this error in the core's treatment, so b and the atoms' spins compare the functionals more fairly. The field gradients weren't tested in that way. Quadrupole couplings of B, Zn, Ga, Ge and In may be somewhat off. Searching 61 defects again, with three times the random moves, found a lower state at 7 of their 183 stable charges (4%).", "definitions": "Couplings are for H = S·A·I, with the state's whole spin S, and include the sign of the isotope's magnetic moment. The isotropic part a is the contact term. The axial part b is half of the dipolar principal value of largest size, so an axial tensor has a + 2b along its axis and a − b across it. At g = 2, 28.0 MHz splits a line by 1 mT. Vzz is the electric field gradient's principal value of largest size, and η is |Vxx − Vyy|/|Vzz|. In the methods other than HSE06, b and Vzz are from the principal values whose axes lie nearest to HSE06's. An atom's spin is the net spin, in electrons, of all the space that is nearer to it than to any other atom, so a vacancy's is shared among its neighbours. The parts by angular momentum are those within its PAW sphere, which misses much of a diffuse orbital and can take in some of a neighbour's. Places are in Å from the defect's middle. They and the axes are in the Cartesian frame of the primitive cell below. A small v is a vacancy.", "notes": ["The quadrupole coupling of Al may be somewhat too small, through its PAW file."], "structure_in_HSE06": {"in_words": "One Al lies 0.67 Å from a 7-fold site of La, with 3 O at 1.78 Å and 1 N at 1.94 Å. One N lies between the sites, with 1 O at 1.37 Å, 1 Al at 1.94 Å and 2 La at 2.65 to 2.88 Å. A 4-fold site of O is empty, 2.57 Å from the Al and 1.61 Å from the N. Those two atoms are 1.94 Å apart.", "atoms_as_element_x_y_z_spin": ["Al 1.13 -0.80 -0.32 0.01", "N 0.03 0.44 0.70 0.68", "O 0.71 1.30 1.52 0.25", "O 2.64 0.12 -0.34 0.00", "O 0.93 -2.56 -0.18 0.00", "O 0.67 -0.63 -2.03 0.01", "La -1.23 2.74 0.32 0.00", "La -3.21 -0.84 0.38 0.00", "O -2.95 -0.67 -2.01 0.00", "O -1.17 2.52 -2.04 0.00", "La -1.17 0.41 -3.10 0.00", "La -1.24 0.25 3.28 0.01", "O -3.08 1.44 1.65 0.00", "O -1.56 -2.00 1.86 0.02", "O 3.10 -2.00 1.96 0.00", "La 2.80 0.36 -2.89 0.00", "La 0.81 -2.94 -2.87 0.00", "O 0.79 -0.77 3.89 0.00", "La 2.81 2.59 0.24 0.00", "O 0.82 3.77 -0.32 0.00", "La 4.77 -0.83 0.28 0.00", "La 2.78 -4.11 0.29 0.00", "La 2.84 0.22 3.27 0.00"]}, "spin_on_all_atoms_by_element": {"HSE06": {"Al": 0.01, "La": 0.01, "N": 0.68, "O": 0.3}, "DD-PBE0": {"Al": 0.01, "La": 0.01, "N": 0.68, "O": 0.31}, "r²SCAN": {"Al": 0.0, "La": 0.01, "N": 0.67, "O": 0.32}, "PBEsol": {"Al": 0.01, "La": 0.03, "N": 0.61, "O": 0.35}}, "isotopes": {"¹⁴N": {"I": "1", "γ/2π_MHz/T": 3.078, "Q_barn": 0.02044, "natural_abundance_percent": 99.632, "tests_on_radicals": {"with s-like spin": {"all_electron_a_in_HSE06_MHz": 127, "VASP's_error_percent": {"HSE06": 2, "r²SCAN": 13, "PBEsol": 5}}, "with pure p spin": {"all_electron_a_in_HSE06_MHz": 26.2, "VASP's_error_percent": {"HSE06": 6, "r²SCAN": 67, "PBEsol": 22}}, "VASP's_error_in_b_in_HSE06_percent": 3}}, "²⁷Al": {"I": "5/2", "γ/2π_MHz/T": 11.103, "Q_barn": 0.1466, "natural_abundance_percent": 100.0, "tests_on_radicals": {"with s-like spin": {"all_electron_a_in_HSE06_MHz": 640, "VASP's_error_percent": {"HSE06": -1, "r²SCAN": -5, "PBEsol": 0}}, "with pure p spin": {"all_electron_a_in_HSE06_MHz": -118, "VASP's_error_percent": {"HSE06": 4, "r²SCAN": 11, "PBEsol": -4}}, "VASP's_error_in_b_in_HSE06_percent": 0}}, "¹⁷O": {"I": "5/2", "γ/2π_MHz/T": -5.774, "Q_barn": -0.0256, "natural_abundance_percent": 0.038, "tests_on_radicals": {"with s-like spin": {"all_electron_a_in_HSE06_MHz": -275, "VASP's_error_percent": {"HSE06": 3, "r²SCAN": 15, "PBEsol": 6}}, "with pure p spin": {"all_electron_a_in_HSE06_MHz": -58.8, "VASP's_error_percent": {"HSE06": 5, "r²SCAN": 69, "PBEsol": 19}}, "VASP's_error_in_b_in_HSE06_percent": 2}}, "¹³⁹La": {"I": "7/2", "γ/2π_MHz/T": 6.061, "Q_barn": 0.2, "natural_abundance_percent": 99.91, "tests_on_radicals": {"with pure d spin": "none", "with s-like spin": {"all_electron_a_in_HSE06_MHz": 2920, "VASP's_error_percent": {"HSE06": -8, "r²SCAN": -11, "PBEsol": -17}}, "VASP's_error_in_b_in_HSE06_percent": -2}}}, "about_the_shells": "No symmetry was imposed on the runs. The approximate point group has those of the crystal's operations that keep the nearby atoms within 0.07 Å (0.2 Å in a flexible network, if its bonds match), and the main spins and their couplings within 15%, in HSE06 or on a mesh if one was run. Spins and tensors are averaged over it, since the supercell and its k-point often have less symmetry than the defect. Where they split like nuclei by more than that, the group found is too low. A shell is the nuclei of one element that lie about as far from the defect's middle and whose principal values match within about 5% of the largest, by symmetry or by chance. Its values are their mean, and its place, neighbours and axis are those of one of them. Only the defect's own atoms, those with the most spin and the most strongly coupled are given, and none that lies nearly as close to the defect's image in the next cell. The values are for one frozen structure, whose spin can be gathered on fewer atoms than ESR finds. A real centre that hops or tunnels between like distortions shows their average, and one on another of the host's sites may differ.", "approximate_point_group": "C1", "shells": [{"nucleus": "¹⁴N", "count": 1, "role": "the defect's own and the one with the most spin in HSE06", "place_Å": "0.03 0.44 0.70", "neighbours": "1 O at 1.37 Å, 1 Al at 1.94 Å and 2 La at 2.65 to 2.88 Å", "spin_on_each_atom": {"HSE06": 0.679, "DD-PBE0": 0.675, "r²SCAN": 0.667, "PBEsol": 0.612}, "spin_in_its_sphere_in_HSE06": {"s": 0.018, "p": 0.438}, "isotropic_a_MHz": {"HSE06": 26.9, "DD-PBE0": 25.7, "r²SCAN": 47.1, "PBEsol": 17.1}, "core's_part_of_a_in_HSE06_MHz": -33.9, "axial_b_MHz": {"HSE06": 34.2, "DD-PBE0": 34.0, "r²SCAN": 34.4, "PBEsol": 30.0}, "principal_values_in_HSE06_MHz": [95.3, -8.49, -6.05], "axis_of_b_in_HSE06": "-0.26 -0.57 0.78", "quadrupole_coupling_eQVzz/h_MHz": {"HSE06": -6.17, "DD-PBE0": -6.15, "r²SCAN": -6.18, "PBEsol": -5.65}, "η_in_HSE06": 0.55}, {"nucleus": "²⁷Al", "count": 1, "role": "the defect's own", "place_Å": "1.13 -0.80 -0.32", "from_the_nearest_atom_with_the_most_spin_Å": 1.94, "neighbours": "3 O at 1.78 Å and 1 N at 1.94 Å", "spin_on_each_atom": {"HSE06": 0.005, "DD-PBE0": 0.005, "r²SCAN": 0.003, "PBEsol": 0.007}, "spin_in_its_sphere_in_HSE06": {"s": -0.003, "p": -0.002, "d": 0.003}, "isotropic_a_MHz": {"HSE06": -25.4, "DD-PBE0": -24.9, "r²SCAN": -26.9, "PBEsol": -21.8}, "axial_b_MHz": {"HSE06": 1.46, "DD-PBE0": 1.46, "r²SCAN": 1.4, "PBEsol": 1.47}, "principal_values_in_HSE06_MHz": [-27.0, -26.7, -22.5], "axis_of_b_in_HSE06": "-0.36 0.93 -0.03", "quadrupole_coupling_eQVzz/h_MHz": {"HSE06": -9.26, "DD-PBE0": -9.24, "r²SCAN": -8.82, "PBEsol": -8.95}, "η_in_HSE06": 0.61}, {"nucleus": "¹⁷O", "count": 1, "place_Å": "0.71 1.30 1.52", "from_the_nearest_atom_with_the_most_spin_Å": 1.37, "neighbours": "1 N at 1.37 Å and 5 La at 2.70 to 3.11 Å", "spin_on_each_atom": {"HSE06": 0.25, "DD-PBE0": 0.251, "r²SCAN": 0.248, "PBEsol": 0.264}, "spin_in_its_sphere_in_HSE06": {"s": 0.005, "p": 0.199}, "isotropic_a_MHz": {"HSE06": -26.0, "DD-PBE0": -24.3, "r²SCAN": -40.1, "PBEsol": -11.6}, "core's_part_of_a_in_HSE06_MHz": 35.7, "axial_b_MHz": {"HSE06": -43.8, "DD-PBE0": -43.9, "r²SCAN": -42.5, "PBEsol": -43.0}, "principal_values_in_HSE06_MHz": [-114, 19.7, 16.0], "axis_of_b_in_HSE06": "-0.27 -0.57 0.78", "quadrupole_coupling_eQVzz/h_MHz": {"HSE06": -11.0, "DD-PBE0": -11.0, "r²SCAN": -11.0, "PBEsol": -10.1}, "η_in_HSE06": 0.7}, {"nucleus": "¹³⁹La", "count": 1, "place_Å": "-1.24 0.25 3.28", "from_the_nearest_atom_with_the_most_spin_Å": 2.88, "neighbours": "7 O at 2.33 to 2.82 Å and 1 N at 2.88 Å", "spin_on_each_atom": {"HSE06": 0.007, "DD-PBE0": 0.007, "r²SCAN": 0.008, "PBEsol": 0.012}, "spin_in_its_sphere_in_HSE06": {"d": 0.001, "f": 0.002}, "isotropic_a_MHz": {"HSE06": -17.1, "DD-PBE0": -16.8, "r²SCAN": -14.2, "PBEsol": -12.2}, "axial_b_MHz": {"HSE06": 4.26, "DD-PBE0": 4.27, "r²SCAN": 4.28, "PBEsol": 4.05}, "principal_values_in_HSE06_MHz": [-23.6, -19.2, -8.62], "axis_of_b_in_HSE06": "0.22 0.50 0.84"}, {"nucleus": "¹³⁹La", "count": 1, "place_Å": "2.81 2.59 0.24", "from_the_nearest_atom_with_the_most_spin_Å": 3.54, "neighbours": "7 O at 2.32 to 2.78 Å", "spin_on_each_atom": {"HSE06": 0.004, "DD-PBE0": 0.004, "r²SCAN": 0.004, "PBEsol": 0.006}, "spin_in_its_sphere_in_HSE06": {"p": 0.001, "d": 0.001, "f": 0.001}, "isotropic_a_MHz": {"HSE06": 9.72, "DD-PBE0": 9.94, "r²SCAN": 13.1, "PBEsol": 11.7}, "axial_b_MHz": {"HSE06": 3.63, "DD-PBE0": 3.74, "r²SCAN": 4.01, "PBEsol": 4.94}, "principal_values_in_HSE06_MHz": [17.0, 6.22, 5.97], "axis_of_b_in_HSE06": "0.72 0.39 -0.57"}, {"nucleus": "¹⁷O", "count": 1, "place_Å": "-1.56 -2.00 1.86", "from_the_nearest_atom_with_the_most_spin_Å": 3.14, "neighbours": "5 La at 2.42 to 2.98 Å", "spin_on_each_atom": {"HSE06": 0.022, "DD-PBE0": 0.023, "r²SCAN": 0.028, "PBEsol": 0.037}, "spin_in_its_sphere_in_HSE06": {"s": 0.001, "p": 0.019}, "isotropic_a_MHz": {"HSE06": -5.95, "DD-PBE0": -5.83, "r²SCAN": -7.85, "PBEsol": -5.33}, "core's_part_of_a_in_HSE06_MHz": 3.06, "axial_b_MHz": {"HSE06": -3.67, "DD-PBE0": -3.77, "r²SCAN": -4.69, "PBEsol": -5.55}, "principal_values_in_HSE06_MHz": [-13.3, -2.3, -2.26], "axis_of_b_in_HSE06": "0.62 0.66 -0.43", "quadrupole_coupling_eQVzz/h_MHz": {"HSE06": 1.04, "DD-PBE0": 1.02, "r²SCAN": 0.83, "PBEsol": 0.8}, "η_in_HSE06": 0.22}, {"nucleus": "¹³⁹La", "count": 1, "place_Å": "-1.23 2.75 0.32", "from_the_nearest_atom_with_the_most_spin_Å": 2.65, "neighbours": "6 O at 2.31 to 2.70 Å and 1 N at 2.65 Å", "spin_on_each_atom": {"HSE06": 0.002, "DD-PBE0": 0.003, "r²SCAN": 0.002, "PBEsol": 0.004}, "spin_in_its_sphere_in_HSE06": {"p": 0.001, "f": 0.001}, "isotropic_a_MHz": {"HSE06": -6.0, "DD-PBE0": -5.77, "r²SCAN": -5.05, "PBEsol": -4.47}, "axial_b_MHz": {"HSE06": 3.6, "DD-PBE0": 3.63, "r²SCAN": 3.81, "PBEsol": 3.88}, "principal_values_in_HSE06_MHz": [-10.2, -9.04, 1.21], "axis_of_b_in_HSE06": "-0.18 0.75 0.64"}, {"nucleus": "¹³⁹La", "count": 1, "place_Å": "-3.17 -3.06 3.32", "from_the_nearest_atom_with_the_most_spin_Å": 5.42, "neighbours": "7 O at 2.39 to 2.75 Å", "spin_on_each_atom": {"HSE06": 0.001, "DD-PBE0": 0.001, "r²SCAN": 0.002, "PBEsol": 0.002}, "isotropic_a_MHz": {"HSE06": 5.09, "DD-PBE0": 5.36, "r²SCAN": 8.37, "PBEsol": 9.28}, "axial_b_MHz": {"HSE06": 1.22, "DD-PBE0": 1.27, "r²SCAN": 1.73, "PBEsol": 2.55}, "principal_values_in_HSE06_MHz": [7.53, 3.92, 3.84], "axis_of_b_in_HSE06": "-0.65 -0.39 0.66"}], "agreement_between_methods": {"about": "Each is against HSE06. The overlap is 1 − Σ|s − s′|/Σ(|s| + |s′|) over all atoms, and is 1 where their spins are the same. The counts and the mean are over the shells above that have a principal value of 5 MHz or more in HSE06, and the mean is of the changes' sizes, in the principal value whose axis lies nearest to that of HSE06's largest. DD-PBE0 has nearly HSE06's share of exact exchange in this host, so their agreement is little test.", "DD-PBE0": {"overlap_of_the_atoms'_spins": 1.0, "shells_with_the_same_sign_of_a": "8 of 8", "same_strongest_shell": true, "mean_change_in_the_largest_principal_value_percent": 2}, "r²SCAN": {"overlap_of_the_atoms'_spins": 0.98, "shells_with_the_same_sign_of_a": "8 of 8", "same_strongest_shell": true, "mean_change_in_the_largest_principal_value_percent": 21}, "PBEsol": {"overlap_of_the_atoms'_spins": 0.93, "shells_with_the_same_sign_of_a": "8 of 8", "same_strongest_shell": true, "mean_change_in_the_largest_principal_value_percent": 28}}, "host_crystal": {"space_group": "P-3m1", "primitive_cell_Å": ["3.9352 0.0000 0.0000", "-1.9676 3.4080 0.0000", "0.0000 0.0000 6.1270"], "supercell_matrix": [[2, 4, 0], [2, -2, 0], [-1, -2, -2]], "nearest_image_Å": 13.6}, "run_times": ["a rough start in PBEsol or PBEsol+U, an HSE06 relaxation, and the couplings in HSE06 and then in the three other methods, in VASP (120 atoms): 9,064 s on 16 vCPUs (Intel Xeon)."]}